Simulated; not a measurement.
{"formula": "Ag2Zn3", "space_group": "R-3m", "property": "Bader charges", "method": {"name": "r²SCAN, with Bader's analysis of the density", "program": "our DFT code", "known_error": "In our tests on over 100 crystals, our DFT code's and VASP's mean charges of an element differed by 0.01 e in the median, and by about 0.3 e at most, in perchlorates, where our DFT code's match a calculation with all the electrons."}, "notes": ["Sites are numbered by element in the order of the structure's list, and are given only where an element's atoms differ by 0.05 e or more.", "A Bader charge is not an oxidation state: in a salt it's usually smaller, and in an alloy it also counts how the atoms share the space.", "Our own script averages the atoms' charges, and gives any maximum of the density on a bond between two like atoms of a non-metal or metalloid to those atoms.", "Electrons between the atoms, as in an electride, count as an atom's unless the density has a maximum there."], "values": {"mean_charges_e": {"Ag": -0.18, "Zn": 0.12}, "charges_of_unlike_sites_e": {"Zn1": 0.18, "Zn2": 0.09}, "mean_basin_volumes_Å3": {"Ag": 17.1, "Zn": 14.4}}, "structure": {"cell": {"a": 2.839, "c": 33.257}, "sites": [["Ag", "6c", 0, 0, 0.4006], ["Zn", "3a", 0, 0, 0], ["Zn", "6c", 0, 0, 0.1986]], "relaxed_in": "r²SCAN", "starting_structure": "a calculated one from the Alexandria database"}, "ground_state": {"method": "r²SCAN", "program": "our DFT code", "energy_above_hull_meV_per_atom": 45, "magnetic_order": "none"}, "notes_on_the_results": {"notes": ["The remaining notes are on the crystal's structure and ground state.", "Another structure of this formula, one from Alexandria in space group C2/m, lies 13 meV per atom below the crystal."]}, "run_times": {"this_property": ["Our DFT code, r²SCAN single point with Bader charges (5 atoms, 1,352 k-points): 34 s on 4 vCPUs (Intel Xeon)."]}}